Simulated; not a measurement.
{"formula": "NaPuO4", "space_group": "P2_1/c", "property": "magnetic ground state among collinear orders", "method": {"name": "r²SCAN", "program": "dft", "known_error": "On compounds of Ce, Yb and the actinides in our tests, it told rightly whether a magnet has a net moment or is an antiferromagnet in 29 of 41, and gave moments to 30 of 43 that have no magnetic order."}, "notes": ["The moments are spins alone, and a site's is that within a sphere whose radius is about 0.4 of its atom's shortest bond.", "A label such as O1 counts that element's sites, in the structure's order.", "The values with spin–orbit coupling rest on a further run, with no atom moved and the spins started along c. All the others leave it out. A small change in an actinide's spin doesn't show that the coupling matters little.", "A partly filled 5f shell has several states in r²SCAN, and a calculation can end in one that is up to 0.1 eV per atom above the lowest, with another gap and another ranking of the magnetic orders.", "The moments on plutonium are the spins alone, without the orbital moment, which opposes the spin and is usually as large or larger. The real moments on plutonium, and their order, may be quite different, or they may vanish.", "r²SCAN puts the filled 5f levels of plutonium too high and the empty ones too low, so the real gap may be much wider than r²SCAN's, as it was by 1.5 to 2 eV in our tests of three dioxides.", "With spin–orbit coupling a gap in r²SCAN is usually too narrow, so it needn't be nearer the real one than the gap without."], "caution": "Some of these results are doubtful; see the notes after them.", "values": {"magnetic_order": "antiferromagnetic", "kind_of_order_is_decided_in_this_method": true, "net_moment_μB_per_formula_unit": 0.0, "site_moments_μB": {"Pu": [0.95, -0.95], "O1": [0.04, -0.04], "O2": [0.04, -0.04]}, "with_spin_orbit": {"sizes_of_spin_moments_μB": {"Pu": 0.88}}, "without_it_on_the_same_k_points": {"sizes_of_spin_moments_μB": {"Pu": 0.95}}, "list_of_orders": [{"order": "spins opposed in all of the Pu–Pu pairs at 3.97 Å, none at 5.13 Å and all at 5.87 Å", "energy_meV_per_magnetic_atom": -6.4}, {"order": "the ground state's order (spins opposed in all of the Pu–Pu pairs at 3.97 Å, none at 5.13 Å and none at 5.87 Å)", "energy_meV_per_magnetic_atom": -6.4}, {"order": "spins opposed in half of the Pu–Pu pairs at 3.97 Å, all at 5.13 Å and all at 5.87 Å", "energy_meV_per_magnetic_atom": -3.5}, {"order": "spins opposed in half of the Pu–Pu pairs at 3.97 Å, all at 5.13 Å and none at 5.87 Å", "energy_meV_per_magnetic_atom": -3.5}, {"order": "parallel spins", "energy_meV_per_magnetic_atom": 0}]}, "structure": {"cell": {"a": 5.87, "b": 5.126, "c": 6.075, "beta": 108.35}, "sites": [["Na", "2a", 0, 0, 0], ["Pu", "2d", 0.5, 0, 0.5], ["O", "4e", 0.2095, 0.1565, 0.3907], ["O", "4e", 0.3673, 0.7436, 0.658]], "relaxed_in": "r²SCAN", "starting_structure": "a calculated one from the Alexandria database"}, "ground_state": {"method": "r²SCAN", "program": "dft", "energy_above_hull_meV_per_atom": 37}, "notes_on_the_results": {"notes": ["By their coarse meshes of k-points, the list's energies can be several meV off.", "Spins are opposed in all of the Pu–Pu pairs at 3.97 Å and in none at 5.13 Å. The spins form alternating (001) layers, 2.9 Å apart.", "This is the lowest state found from 11 collinear starts. The list's distances and energies, per Pu, are from rougher runs with fewer k-points, on the structure relaxed from parallel spins. With the full k-points, and relaxed only where that promised a gain, this state lies 6.4 meV per Pu below parallel spins. Relaxing this order promised next to no gain, so its structure is the one to which the parallel start relaxed. The list leaves out further states, from −3.2 up."]}}